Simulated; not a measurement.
{"formula": "Mn2MoO6", "space_group": "P4_2/mnm", "property": "magnetic ground state among collinear orders", "method": {"name": "r²SCAN+U (U = 1.7 eV on Mn and 2.7 eV on Mo)", "program": "dft", "known_error": "On oxides and halides with a U in our tests, it told rightly whether a magnet has a net moment or is an antiferromagnet in 158 of 184, missed measured ordered moments by 0.3 μB on average, and gave an order to 10 of 11 that really have none. Its competing phases and elements may have used any of our builds. Put on one zero, their energies agreed within 0.13 meV per atom in nine of ten, but about one magnetic run in fifty ended in another state."}, "notes": ["The moments are spins alone, and a site's is that within a sphere whose radius is about 0.4 of its atom's shortest bond. That holds only a third to three quarters of a 4d or 5d ion's spin.", "A label such as O1 counts that element's sites, in the structure's order.", "The polarisation is averaged over about 0.1 eV."], "caution": "Some of these results are doubtful; see the notes after them.", "values": {"magnetic_order": "ferromagnetic", "kind_of_order_is_decided_in_this_method": true, "net_moment_μB_per_formula_unit": 8.0, "magnetisation_T": 1.0, "site_moments_μB": {"Mn": 3.2, "Mo": 0.62, "O1": -0.06, "O2": -0.08}, "spin_polarisation_at_fermi_level_percent": 100, "whole_band_gap_of_the_insulating_spin_eV": 2.78, "list_of_orders": [{"order": "parallel spins", "energy_meV_per_magnetic_atom": 0}, {"order": "spins opposed in none of the Mn–Mn pairs at 2.99 Å, none of the Mn–Mo pairs at 2.99 Å, 1/4 of the Mn–Mn pairs at 3.55 Å, 1/4 of the Mn–Mo pairs at 3.55 Å and half of the Mn–Mn pairs at 4.55 Å", "energy_meV_per_magnetic_atom": 44}, {"order": "spins opposed in all of the Mn–Mn pairs at 2.99 Å, none of the Mn–Mo pairs at 2.99 Å, half of the Mn–Mn pairs at 3.55 Å, half of the Mn–Mo pairs at 3.55 Å and all of the Mn–Mn pairs at 4.55 Å", "energy_meV_per_magnetic_atom": 61}, {"order": "Mn opposed to Mo (spins opposed in none of the Mn–Mn pairs at 2.99 Å, all of the Mn–Mo pairs at 2.99 Å, none of the Mn–Mn pairs at 3.55 Å, all of the Mn–Mo pairs at 3.55 Å and none of the Mn–Mn pairs at 4.55 Å) (0.4 μB on Mo)", "energy_meV_per_magnetic_atom": 120}]}, "structure": {"cell": {"a": 4.554, "c": 8.972}, "sites": [["Mn", "4e", 0, 0, 0.3333], ["Mo", "2a", 0, 0, 0], ["O", "4f", 0.3016, 0.3016, 0], ["O", "8j", 0.3063, 0.3063, 0.3309]], "relaxed_in": "r²SCAN+U (U = 1.7 eV on Mn and 2.7 eV on Mo)", "starting_structure": "a calculated one from the Alexandria database"}, "ground_state": {"method": "r²SCAN+U", "program": "dft", "energy_above_hull_meV_per_atom": 41}, "notes_on_the_results": {"notes": ["By their coarse meshes of k-points, the list's energies can be several meV off.", "This is the lowest state found from 23 collinear starts. The list's distances and energies, per Mn or Mo atom, are from rougher runs with fewer k-points, on the structure relaxed from parallel spins. With the two compared states relaxed and with the full k-points, the best other state of short period (spins opposed in none of the Mn–Mn pairs at 2.99 Å, half of Mn–Mo at 2.99 Å, half of Mn–Mn at 3.55 Å, half of Mn–Mo at 3.55 Å and half of Mn–Mn at 4.55 Å) lies 48 meV per Mn or Mo atom higher. An order that turns over less often, as with two layers up and two down, or unevenly, as with one spin in four, lies closer to parallel spins, at +21 meV per Mn or Mo atom with the full k-points, but isn't counted as the best other state. At least one more order whose period is longer than the shortest in its direction lies closer too, and isn't counted either. The list leaves out further states, from +61 up.", "The best other state, which lay at +94 meV per Mn or Mo atom in the rougher runs, has relaxed into a structure that differs from the ground state's by a strain of up to 1.6% and shifts of up to 0.13 Å. A start with parallel spins that is relaxed from there reaches no clearly lower form.", "The electrons with a U may settle in several states, and this is the lowest that a search found in this cell.", "It is a half-metal, with its gap in the minority spin.", "The crystal comes out as a metal with its U, which suits insulators: a U favours moments, and an order of charges or orbitals that would open a gap can be missed."]}}